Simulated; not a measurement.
{"formula": "V4Mo2Al3", "space_group": "C2/m", "property": "relaxed structure and formation energy", "method": {"name": "r²SCAN", "program": "dft", "known_error": "On magnetic metals in our tests, it missed measured formation enthalpies by 0.08 eV per atom and volumes by 2% on average. Its competing phases and elements may have used any of our builds. Put on one zero, their energies agreed within 0.13 meV per atom in nine of ten, but about one magnetic run in fifty ended in another state."}, "notes": ["A learned potential took the relaxation's first steps, and DFT finished it. No distortion of lower symmetry was looked for, except any that an order of spins or orbitals brings, so the crystal may be unstable against one.", "The hull is built from a list of measured and predicted phases of these elements, in the same method. Most of those were relaxed by a learned potential and then loosely by DFT, which in a few left the potential's cell as it was.", "In our tests the cohesive energies of 22 transition metals missed by 0.4 eV per atom on average, and a compound carries its elements' errors in proportion.", "The states at the Fermi level are averaged over about 0.1 eV.", "A label such as V1 counts that element's sites, in the structure's order.", "The formation energy is relative to bcc V, bcc Mo and fcc Al.", "Our list of phases has no other structure of this formula, so none was compared."], "caution": "Some of these results are doubtful; see the notes after them.", "structure": {"cell": {"a": 12.69, "b": 3.176, "c": 6.808, "beta": 107.73}, "sites": [["V", "4i", 0.2026, 0, 0.3337], ["V", "4i", 0.3252, 0, 0.9843], ["Mo", "4i", 0.451, 0, 0.6541], ["Al", "2a", 0, 0, 0], ["Al", "4i", 0.1311, 0, 0.6847]], "relaxed_in": "r²SCAN", "before_relaxation": {"source": "a calculated one from the Alexandria database", "space_group": "C2/m", "cell": {"a": 12.741, "b": 3.183, "c": 6.809, "beta": 107.78}, "sites": [["V", "4i", 0.2028, 0, 0.3313], ["V", "4i", 0.323, 0, 0.9823], ["Mo", "4i", 0.4509, 0, 0.6545], ["Al", "2a", 0, 0, 0], ["Al", "4i", 0.1302, 0, 0.6846]]}}, "values": {"formation_energy_eV_per_atom": -0.204, "energy_above_hull_meV_per_atom": 88, "cohesive_energy_eV_per_atom": 4.73, "band_gap_eV": 0.0, "states_at_fermi_level_per_eV_per_atom": 0.76, "unenhanced_sommerfeld_coefficient_mJ_per_K2_per_mol_of_atoms": 1.79, "density_g_per_cm3": 6.06, "volume_Å3_per_atom": 14.52, "magnetic_order": "antiferromagnetic", "kind_of_order_is_decided_in_this_method": true, "net_moment_μB_per_formula_unit": 0.0, "dimensions_of_bonding": 3, "is_polar": false, "nearest_neighbours_Å": {"V–Mo": 2.53, "V–V": 2.54, "V–Al": 2.67}, "neighbours": {"V1": "3 Mo (2 at 2.53 and 1 at 3.24 Å), 7 V (4 at 2.62 to 2.73 and 3 at 3.18 to 3.21 Å) and 4 Al (2 at 2.67, 1 at 2.80 and 1 at 2.87 Å)", "V2": "7 V (4 at 2.54 to 2.62 and 3 at 3.18 to 3.21 Å), 5 Al (2 at 2.67, 1 at 2.68 and 2 at 2.70 Å) and 2 Mo at 3.13 and 3.14 Å", "Mo": "5 V (2 at 2.53 and 3 at 3.13 to 3.24 Å), 6 Al (2 at 2.73, 2 at 2.74 and 2 at 2.75 Å) and 3 Mo (1 at 2.75 and 2 at 3.18 Å)", "Al1": "6 V (4 at 2.70 and 2 at 2.87 Å), 4 Mo at 2.75 Å and 4 Al (2 at 3.09 and 2 at 3.18 Å)", "Al2": "6 V (4 at 2.67, 1 at 2.68 and 1 at 2.80 Å), 4 Mo (2 at 2.73 and 2 at 2.74 Å) and 3 Al (1 at 3.09 and 2 at 3.18 Å)"}, "lowest_mixture_of_other_formulas": [{"formula": "V3Al", "space_group": "Fm-3m", "share_of_atoms": 0.476, "formation_energy_eV_per_atom": -0.278, "structure_is_from": "our own calculations"}, {"formula": "VMo2Al", "space_group": "Ama2", "share_of_atoms": 0.349, "formation_energy_eV_per_atom": -0.269, "structure_is_from": "OQMD"}, {"formula": "Mo3Al8", "space_group": "C2/m", "share_of_atoms": 0.175, "formation_energy_eV_per_atom": -0.372, "structure_is_from": "the Materials Project"}], "energy_above_that_mixture_meV_per_atom": 88}, "notes_on_the_results": {"notes": ["Only some starts reach its moments, and DFT often gives such a metal moments that the real one lacks, so this one's may not be real."]}, "run_times": {"relaxation_and_ground_state": ["The learned potential PET-OMat, first guess at the structure, which DFT may not use (9 atoms): 11 s on 4 vCPUs (AMD EPYC).", "r²SCAN single point, 4 runs (9 atoms): from 12 s (288 k-points, light settings) to 19 s (80 k-points, spin-polarised) on 4 vCPUs (AMD EPYC), summing to 59 s.", "r²SCAN single point, 16 runs: from 7 s (9 atoms, 288 k-points, spin-polarised, light settings) to 31 s (9 atoms, 768 k-points, spin-polarised) on 16 vCPUs, summing to 4.6 min.", "r²SCAN relaxation, 3 runs (9 atoms, 288 k-points, 8 steps): from 12 s to 37 s (spin-polarised) on 16 vCPUs (AMD EPYC), summing to 63 s.", "r²SCAN single point with band energies (9 atoms, 768 k-points, bands at 482 k-points, spin-polarised): 62 s on 16 vCPUs (AMD EPYC).", "Together these used 1.9 vCPU-hours."]}}